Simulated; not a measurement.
{"formula": "K2MnI2Cl2", "space_group": "C2/m", "property": "refractive index and optical absorption", "method": {"name": "r²SCAN+U+rVV10 by independent particles, moved to HSE06's gap, without excitons, local fields, phonons or spin–orbit coupling", "program": "dft", "known_error": "We have no test on magnets, and in our tests on 54 other crystals with direct gaps over 1.2 eV, it missed the refractive index measured below the gap by 3% on average."}, "notes": ["In a magnet one shift for all transitions is crude, and those within an ion's own shell, which colour many such crystals, are missing. If p, d or f levels of I form a band edge, spin–orbit coupling mixes them, which can brighten a weak or forbidden transition, though not one that parity forbids, and can shrink the spread between polarisations.", "Spin–orbit coupling, which is left out, narrows the band gap by an estimated 0.13 eV, and may move the onsets by as much.", "The onsets share the error of HSE06's gap. We have no test on such salts of divalent manganese, and in our tests on ten ionic halides without moments, to which it gave 4 to 6 eV, HSE06 was 1.1 to 2.6 eV narrower than the measured band gap.", "The remaining notes are on the crystal's structure and ground state.", "In our tests on five chlorides and bromides, the gap in r²SCAN with a U was up to 1.5 eV too narrow.", "With spin–orbit coupling a gap in r²SCAN+U+rVV10 is usually too narrow, so it needn't be nearer the real one than the gap without.", "r²SCAN+U+rVV10 can choose the wrong magnetic order, or give one to a crystal that really has none."], "structure": {"cell": {"a": 14.713, "b": 4.412, "c": 8.191, "beta": 120.56}, "sites": [["K", "4i", 0.1647, 0, 0.6955], ["Mn", "2a", 0, 0, 0], ["I", "4i", 0.4552, 0, 0.7086], ["Cl", "4i", 0.1809, 0, 0.0884]], "relaxed_in": "r²SCAN+U+rVV10 (U = 1.7 eV on Mn)", "starting_structure": "a calculated one from the Alexandria database"}, "values": {"refractive_index_at_long_wavelengths": 1.81, "electronic_permittivity": 3.28, "refractive_index_at_589_nm": 1.85, "refractive_index_at_589_nm_by_polarisation": {"at 19° from a": 1.81, "at 12° from c": 1.87, "along b": 1.88}, "birefringence_at_long_wavelengths": 0.06, "birefringence_at_589_nm": 0.072, "abbe_number": 27, "onset_of_direct_absorption_at_1_per_μm_eV": 4.76, "onset_above_band_gap_eV": 0.24, "onset_of_direct_absorption_at_10_per_μm_eV": 5.17, "direct_absorption_at_589_nm_per_μm": 0, "efficiency_of_an_ideal_solar_cell_0.5_μm_thick_by_direct_absorption_percent": 0.0}, "ground_state": {"method": "r²SCAN+U+rVV10", "program": "dft", "energy_above_hull_meV_per_atom": 42, "magnetic_order": "antiferromagnetic"}, "notes_on_the_results": {"notes": ["Every transition is moved up by 0.65 eV, which makes the least direct gap 4.67 eV, as in HSE06. The band gap in HSE06 is 4.53 eV, and without phonons nothing is absorbed between the two.", "The transition across r²SCAN+U+rVV10's least direct gap is forbidden or nearly so: its Kane energy 2|p|²/m is under 0.01 eV. The first transition at that point whose mean Kane energy is 1 eV or more lies 1.34 eV higher.", "Some polarisation reaches 1 per μm at 4.75 eV, and at 5.09 eV all of them do, a spread of 0.34 eV. The first polarisation lies along b and the last at 45° from b, 44° apart.", "Up to 12 eV, the mean ε₂, smoothed by 0.1 eV, has a peak of 4.8 at 8.3 eV."]}, "run_times": {"this_property": ["HSE06 single point with band energies (14 atoms, 18 k-points, bands at 6 k-points, spin-polarised): 41 s on 16 vCPUs (Intel Xeon).", "r²SCAN+U+rVV10 single point with independent-particle optics (14 atoms, 96 k-points, 48-point k-mesh for the optics, 170 bands, k·p interpolation between the k-points, spin-polarised): 1.7 min on 16 vCPUs (Intel Xeon).", "r²SCAN+U+rVV10 single point with independent-particle optics (14 atoms, 96 k-points, 1 k-point for the optics, 48 empty bands, spin-polarised): 44 s on 16 vCPUs (Intel Xeon).", "Together these used 49 vCPU-minutes."]}}